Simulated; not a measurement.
{"formula": "CsHoZnTe3", "space_group": "Cmcm", "property": "point defect", "of": {"defect": "Al on Zn's site"}, "method": {"name": "HSE06 supercell at one k-point, with the atoms held where r²SCAN+rVV10 left them after a search in PBEsol, and corrected for its size", "program": "VASP 6.6.1, with our DFT code for the band gap and the permittivities, and pydefect 0.10.1 for the correction"}, "notes": ["Charges from +1 to −1 were calculated, in a supercell of 48 atoms whose images lie 10.6 Å apart. There, at one mean-value k-point, away from Γ, VASP relaxed eleven defect structures with PBEsol, and then, with r²SCAN+rVV10, the best at each charge that the defect held. A relaxation stops, often at its first step in the second functional, once it is predicted to gain under 4 meV more in the first or 8 meV in the second, and that gain is counted. One that runs out of steps may have up to 50 meV left. The size correction (after Kumagai and Oba) uses a static permittivity of 7.1 to 13.7 by axis.", "Only the nearest neighbours are listed, so longer bonds may be left out.", "The remaining notes are on the crystal's structure and ground state.", "Ho is calculated as trivalent, with its 4f electrons held in the core, so their moment and levels are left out. Its PAW file is pslibrary's, regenerated with an added f projector that was set by agreement with VASP.", "The gap in r²SCAN+rVV10 is typically 20 to 30% too narrow, by our tests.", "With spin–orbit coupling a gap in r²SCAN+rVV10 is usually too narrow, so it needn't be nearer the real one than the gap without.", "The ground state's values with spin–orbit coupling are our DFT code's without it, plus the changes that VASP finds in r²SCAN, since our DFT code can't add it with our PAW files that hold 4f electrons in the core."], "caution": "Some of these results are doubtful; see the notes after them.", "structure": {"cell": {"a": 4.364, "b": 16.744, "c": 11.568}, "sites": [["Cs", "4c", 0, 0.2554, 0.25], ["Ho", "4a", 0, 0, 0], ["Zn", "4c", 0, 0.5402, 0.25], ["Te", "4c", 0, 0.9419, 0.25], ["Te", "8f", 0, 0.3775, 0.5562]], "relaxed_in": "r²SCAN+rVV10", "starting_structure": "a measured one from the Crystallography Open Database"}, "values": {"host_band_gap_eV": 2.07, "stable_charges": [1, -1], "further_charges_may_be_stable": true, "transition_levels": [{"charges": "+1/-1", "above_valence_band_eV": 1.96, "below_conduction_band_eV": 0.11}]}, "ground_state": {"method": "r²SCAN+rVV10", "program": "our DFT code", "energy_above_hull_meV_per_atom": 0, "magnetic_order_without_4f_moments": "none"}, "notes_on_the_results": {"notes": ["VASP then ran HSE06 on two of the defect's structures and on the perfect cell, with the atoms held. Those are the states that were stable in r²SCAN or might become so, and the hybrid hasn't tested any other charge. The valence-band top is the perfect cell's highest level, moved by r²SCAN's step from its k-point to the true top, and the gap of 2.1 eV is HSE06's by our DFT code. These values leave out spin–orbit coupling, which narrows the ground state's gap by 0.23 eV. The 4f electrons of Ho are held in the core, so any band edge, level or trapping that they would bring is left out.", "As the Fermi level rises through the gap, the defect's charge goes from +1 to −1. (+1/−1) lies 1.96 eV above the valence-band top and 0.11 eV below the conduction-band bottom. It takes more than one electron at once, but there the charge 0 lies 0.06 eV higher by a hydrogen-like estimate, so near that a negative U isn't shown.", "Counting from the valence-band top, the study from r²SCAN+rVV10's energies, in the same gap, has (+1/−1) at 1.89 eV.", "At a charge of +1, it has 4 Te at 2.61 to 2.69 Å, where Zn had 4 Te at 2.63 to 2.73 Å. At a charge of −1, it has 4 Te at 2.70 to 2.89 Å and 2 Ho at 3.07 to 3.10 Å, where Zn had 4 Te at 2.63 to 2.73 Å, and lies 0.5 Å off the site.", "The level (+1/−1) lies so near the conduction-band bottom that the charge −1 may not be stable.", "The remaining notes are on the crystal's structure and ground state.", "The ground state's band edges weren't searched for again with spin–orbit coupling, so its gap with that may be too wide."], "on_the_method": {"known_error": "Twenty donors' levels were 0.13 eV from measured ones on average, but the eight deeper than 0.1 eV were 0.3 off and the worst 1.2."}}, "run_times": {"this_property": ["Our DFT code, r²SCAN single point, 2 runs (12 atoms): 16 s (24 k-points) and 21 s (120 k-points) on 4 vCPUs (AMD EPYC).", "Our DFT code, r²SCAN single point with band energies (12 atoms, 24 k-points, bands at 49 k-points): 11 s on 16 vCPUs (Intel Xeon).", "Our DFT code, r²SCAN single point with band energies (12 atoms, 24 k-points, bands at 8 k-points): 17 s on 4 vCPUs (AMD EPYC).", "Our DFT code, HSE06 single point with band energies (12 atoms, 24 k-points, bands at 1 k-point): 3.4 min on 16 vCPUs (AMD EPYC).", "Our DFT code, r²SCAN single point with band energies (12 atoms, 81 k-points, bands at 4 k-points): 23 s on 4 vCPUs (AMD EPYC).", "Our DFT code, r²SCAN DFPT Γ-point phonons, permittivity and Born charges with their ground state (12 atoms, 48 k-points, 768-point k-mesh for the field's response in a reduced basis): 18 min on 16 vCPUs (AMD EPYC).", "pydefect, finite-size charge corrections, 12 runs: 2 to 3 s each on 4 vCPUs, summing to 26 s.", "Its runs, timed or not, include those on the perfect crystal, and the semilocal search for the defect's structures."]}}